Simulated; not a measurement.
{"formula": "La2Co2Ni", "space_group": "C2/m", "property": "plasma frequency and Fermi velocity", "method": {"name": "r²SCAN", "program": "The DFT code and BoltzTraP2 26.3.1", "known_error": "In our tests on 28 metals, its plasma frequencies missed the measured ones by 13% in the median and were mostly too high, most of all in the magnets Fe and FeSn, at 1.7 and 2.6 times the measured."}, "notes": ["BoltzTraP2 interpolated the bands from 6319 irreducible k-points. The sums over the Fermi surface are at 300 K, without spin–orbit coupling. The plasma frequency is Drude's, unscreened. All electrons are taken to have one mean free path λ, which isn't calculated. Correlations that make electrons heavier are left out.", "These are the figures of the magnetic order that is given, and can change much with that order.", "The remaining notes are on the crystal's structure and ground state.", "r²SCAN puts the magnetic metals Cr, Fe and Co too low in energy beside many of their compounds, so one that has been made can seem unstable, most of all where that element is among its competing phases.", "r²SCAN can give a metal moments that are too large, or that the real one lacks, and can choose the wrong order."], "caution": "The crystal's structure or ground state is in some doubt; see the notes after the results.", "values": {"plasma_frequency_eV": 1.65, "rms_fermi_velocity_1e5_m_per_s": 1.83, "resistivity_times_mean_free_path_1e-16_ohm_m2": 36.8, "lowest_plasma_frequency_eV": 1.55, "highest_plasma_frequency_eV": 1.81, "resistivity_times_mean_free_path_along_best_axis_1e-16_ohm_m2": 30.6, "resistivity_times_mean_free_path_along_worst_axis_1e-16_ohm_m2": 41.6}, "structure": {"cell": {"a": 10.149, "b": 4.728, "c": 9.118, "beta": 116.57}, "sites": [["La", "4i", 0.3069, 0, 0.8987], ["La", "4i", 0.3189, 0, 0.4138], ["Co", "8j", 0.0014, 0.2469, 0.2383], ["Ni", "2a", 0, 0, 0], ["Ni", "2c", 0, 0, 0.5]], "relaxed_in": "r²SCAN", "starting_structure": "a calculated one from the Alexandria database"}, "ground_state": {"method": "r²SCAN", "program": "dft", "energy_above_hull_meV_per_atom": 68, "magnetic_order": "antiferromagnetic"}, "notes_on_the_results": {"notes": ["The plasma frequency is 1.81 eV at 8° from the normal to the ab plane, 1.59 along b and 1.55 at 8° from a, with a root mean square of 1.65. On their own k-mesh, these sums have 0.61 states per eV and atom at the Fermi level.", "The resistivity times λ is 30.6 × 10⁻¹⁶ Ω m² at 7° from the normal to the ab plane, 40.4 at 7° from a and 41.6 along b, with a harmonic mean of 36.8.", "The remaining notes are on the crystal's structure and ground state.", "The crystal's relaxation began in space group C2/m with 5 atoms in the primitive cell, and didn't keep that symmetry.", "The pattern of the opposed spins is in doubt, since the order that was lowest in rougher runs seems to lack a change of structure by which the ground state gained."]}, "run_times": {"this_property": ["r²SCAN single point with band energies, 43 runs (20 atoms, 256 k-points, spin-polarised): from 2.8 min (bands at 287 k-points) to 5.2 min (bands at 257 k-points) on 16 vCPUs (AMD EPYC), summing to 2.6 h.", "BoltzTraP2, band interpolation and Boltzmann transport, 4 runs (20 atoms, 24 bands): from 4 s (110 irreducible k-points) to 22 s (2,186 irreducible k-points) on 4 vCPUs (AMD EPYC), summing to 36 s.", "BoltzTraP2, band interpolation and Boltzmann transport (20 atoms, 24 bands, 6,319 irreducible k-points): 92 s on 32 vCPUs (AMD EPYC).", "Together these used 43 vCPU-hours."]}}